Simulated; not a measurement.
{"formula": "EuRu4Sb12", "space_group": "Im-3", "property": "relaxed structure and ground state", "method": {"name": "r²SCAN", "program": "dft", "spin_orbit_shift_from": {"band gap": "r²SCAN+SOC", "formation energy": "r²SCAN+SOC"}, "in_general": "The crystal is relaxed with density functional theory in a plane-wave PAW code, using r²SCAN, a meta-GGA functional, with spin. DFT starts from a learned potential's guess (PET-MAD or PET-OMat) where that lies near the starting structure, and from the starting structure too where the guess goes far. A few collinear magnetic orders are tried wherever a moment survives, and the relaxation keeps the starting symmetry unless such an order lowers it. All this is at 0 K, for perfectly ordered crystals, without zero-point energy, spin–orbit coupling, a Hubbard U or long-range dispersion forces.", "caveats": ["r²SCAN puts Eu's filled 4f levels too high, which narrows the gap of a compound of divalent Eu or closes it, and its volume can be 5% too small. It also binds trivalent Eu too weakly, by about 0.6 eV for each Eu atom beyond its usual error, in our test against measurement."]}, "notes": ["r²SCAN puts Eu's filled 4f levels too high, which narrows the gap of a compound of divalent Eu or closes it, and its volume can be 5% too small. It also binds trivalent Eu too weakly, by about 0.6 eV for each Eu atom beyond its usual error, in our test against measurement."], "caution": "Some of these results are doubtful; see the notes after them.", "values": {"volume_Å3_per_atom": 23.97, "density_g_per_cm3": 8.22, "formation_energy_eV_per_atom": -0.365, "cohesive_energy_eV_per_atom": 3.77, "band_gap_eV": 0.0, "formation_energy_with_spin_orbit_eV_per_atom": -0.364, "band_gap_with_spin_orbit_eV": 0.0, "magnetic_order": "ferromagnetic", "net_spin_moment_μB_per_formula_unit": 6.4, "largest_atomic_spin_moment_μB": 6.87}, "structure": {"cell": {"a": 9.341}, "sites": [["Eu", "2a", 0, 0, 0], ["Ru", "8c", 0.25, 0.25, 0.25], ["Sb", "24g", 0, 0.1581, 0.3421]], "relaxed_in": "r²SCAN", "starting_structure": "a calculated one from the Materials Project", "before_relaxation": {"space_group": "Im-3", "cell": {"a": 9.341}, "sites": [["Eu", "2a", 0, 0, 0], ["Ru", "8c", 0.25, 0.25, 0.25], ["Sb", "24g", 0, 0.1584, 0.3419]]}}, "notes_on_the_results": {"notes": ["Relaxed EuRu₄Sb₁₂: space group Im-3, 17 atoms in the primitive cell, 23.97 Å³ per atom, 8.22 g/cm³", "Neighbours: Eu has 12 Sb at 3.52 Å. Ru has 6 Sb at 2.63 Å [octahedron, angles 84 to 96°]. Sb has 2 Ru at 2.63 Å (125° apart), 2 Sb at 2.95 Å and 1 Eu at 3.52 Å [4 more Sb at 3.52 Å].", "Formation energy: −0.365 eV per atom, from distorted bcc Eu (space group Cmme, antiferromagnetic in r²SCAN), hcp Ru (space group P6_3/mmc) and rhombohedral Sb (space group R-3m).", "Magnetism: undecided, since the lowest states are too close to rank with confidence. One has opposed spins and no net moment, and the results here are for another, which is ferromagnetic, with a net moment of 6.40 μB per formula unit (μ₀M = 0.183 T). The moments within atomic spheres, whose radii are about 0.4 of each atom's shortest bond and so grow with it, are Eu 6.87, Ru −0.08 μB.", "This is the lowest state found from three collinear starts. On the structure relaxed from parallel spins, rougher runs with fewer k-points give the states these energies in meV per Eu, by the share of Eu–Eu pairs that are opposed: parallel, 0; all at 8.09 Å, +2.9; half at 8.09 Å, +8.0. With the full k-points, and relaxed only where that promised a gain, the best other state lies 3.8 meV per Eu higher.", "Band gap (r²SCAN): none, so it is a metal. The density of states at the Fermi level, averaged over about 0.1 eV, is 0.57 per eV per atom. Its spin polarisation is 28%, in favour of the majority spin.", "In r²SCAN it is a metal with spin–orbit coupling and without it. The coupling raises the density of states at the Fermi level by 0.01 per eV per atom, to 0.58.", "Spin moments in μB with the coupling (and without it, on the same k-mesh), started from the ground state's own along c: Eu 6.83 (6.87), net 6.35 (6.34) per formula unit. Orbital moments aren't counted.", "In r²SCAN the coupling raises the formation energy by 0.001 eV per atom, to −0.364."]}, "run_times": {"this_calculation": ["r²SCAN single point, 3 runs (17 atoms, spin-polarised): from 17 s (3×3×3 k-mesh) to 72 s (108 k-points, light settings) on 4 vCPUs (Intel Xeon), summing to 2.6 min.", "r²SCAN single point, 5 runs (spin-polarised): from 8 s (17 atoms, 128 k-points, light settings) to 58 s (34 atoms, 64 k-points, light settings) on 16 vCPUs, summing to 2.3 min.", "r²SCAN relaxation (17 atoms, 5×5×5 k-mesh, spin-polarised, 5 steps): 17 s on 16 vCPUs (AMD EPYC).", "r²SCAN single point with band energies (17 atoms, 6×6×6 k-mesh, bands at 35 k-points, spin-polarised): 19 s on 16 vCPUs (AMD EPYC).", "r²SCAN single point with density of states (17 atoms, 4×4×4 k-mesh, 8×8×8 k-mesh for the density of states, spin-polarised): 10 s on 16 vCPUs (AMD EPYC).", "r²SCAN+SOC single point with density of states (17 atoms, 4×4×4 k-mesh, 8×8×8 k-mesh for the density of states): 8.4 min on 16 vCPUs (AMD EPYC).", "Together these used 3.2 vCPU-hours."]}}